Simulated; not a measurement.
{"formula": "Na5SiP3", "space_group": "P2_1/c", "property": "relaxed structure and formation energy", "method": {"name": "r²SCAN", "program": "dft", "known_error": "On compounds other than oxides and halides in our tests, it missed measured formation enthalpies by 0.06 eV per atom and volumes by 1.6% on average. Its competing phases and elements may have used one too. Put on one zero, their energies agreed within 0.13 meV per atom in nine of ten, but about one magnetic run in fifty ended in another state."}, "notes": ["A learned potential took the relaxation's first steps, and DFT finished it. No distortion of lower symmetry was looked for, except any that an order of spins or orbitals brings, so the crystal may be unstable against one.", "The hull is built from a list of measured and predicted phases of these elements, in the same method. Most of those were relaxed by a learned potential and then loosely by DFT, which in a few left the potential's cell as it was.", "A label such as Na1 counts that element's sites, in the structure's order.", "The formation energy is relative to bcc Na, diamond Si and black P (measured enthalpies usually start from red P or else from white P, which lies higher).", "Our list of phases has no other structure of this formula, so none was compared.", "The gap in r²SCAN is typically 20 to 30% too narrow, by our tests."], "structure": {"cell": {"a": 7.892, "b": 7.275, "c": 15.196, "beta": 120.67}, "sites": [["Na", "4e", 0.0541, 0.0076, 0.2427], ["Na", "4e", 0.2434, 0.5268, 0.5811], ["Na", "4e", 0.3369, 0.6556, 0.2583], ["Na", "4e", 0.3411, 0.1633, 0.9187], ["Na", "4e", 0.4131, 0.0156, 0.5881], ["Si", "4e", 0.0109, 0.1385, 0.5834], ["P", "4e", 0.019, 0.181, 0.4348], ["P", "4e", 0.2596, 0.7422, 0.4207], ["P", "4e", 0.2972, 0.2291, 0.7212]], "relaxed_in": "r²SCAN", "before_relaxation": {"source": "a calculated one from the Materials Project", "space_group": "P2_1/c", "cell": {"a": 7.877, "b": 7.275, "c": 15.167, "beta": 120.74}, "sites": [["Na", "4e", 0.0549, 0.0073, 0.243], ["Na", "4e", 0.2425, 0.5288, 0.5814], ["Na", "4e", 0.3376, 0.6537, 0.2585], ["Na", "4e", 0.3407, 0.1633, 0.9187], ["Na", "4e", 0.4129, 0.0158, 0.588], ["Si", "4e", 0.0114, 0.1392, 0.5837], ["P", "4e", 0.0187, 0.1799, 0.4346], ["P", "4e", 0.2592, 0.7413, 0.4205], ["P", "4e", 0.298, 0.2302, 0.7215]]}}, "values": {"formation_energy_eV_per_atom": -0.548, "energy_above_hull_meV_per_atom": 0, "cohesive_energy_eV_per_atom": 2.79, "band_gap_eV": 1.66, "gap_is_direct": false, "least_direct_gap_eV": 1.72, "density_g_per_cm3": 2.09, "volume_Å3_per_atom": 20.84, "magnetic_order": "none", "dimensions_of_bonding": 3, "is_polar": false, "nearest_neighbours_Å": {"Si–P": 2.26, "Na–P": 2.84}, "neighbours": {"Na1": "5 P at 2.84 to 3.42 Å, 3 Na (1 at 3.08, 1 at 3.26 and 1 at 3.32 Å) and 2 Si at 3.12 and 3.43 Å [1 more P at 3.54 Å]", "Na2": "4 P at 2.89 to 3.22 Å and 5 Na at 3.23 to 3.42 Å [1 more P at 3.64 Å]", "Na3": "4 P at 2.84 to 2.90 Å [NaP₄, with angles of 85 to 120°]", "Na4": "4 P at 2.88 to 3.02 Å [NaP₄ tetrahedron, angles 100 to 118°]", "Na5": "5 P at 2.96 to 3.35 Å, 4 Na at 3.19 to 3.30 Å and 2 Si at 3.22 and 3.26 Å [1 more P at 3.55 Å]", "Si": "4 P at 2.26 to 2.34 Å [SiP₄ tetrahedron, angles 94 to 115°]", "P1": "2 Si at 2.31 and 2.34 Å (86° apart) and 7 Na at 2.85 to 3.42 Å", "P2": "1 Si at 2.27 Å and 8 Na at 2.89 to 3.19 Å", "P3": "1 Si at 2.26 Å and 7 Na at 2.84 to 3.35 Å"}, "shortest_distances_of_other_pairs_Å": {"Si–Si": 3.18}, "lowest_mixture_of_other_formulas": [{"formula": "Na2SiP2", "space_group": "Ibam", "share_of_atoms": 0.556, "formation_energy_eV_per_atom": -0.525, "structure_is_by_analogy": true}, {"formula": "Na3P", "space_group": "P6_3/mmc", "share_of_atoms": 0.444, "formation_energy_eV_per_atom": -0.469, "structure_is_from": "the Materials Project"}], "energy_above_that_mixture_meV_per_atom": -48}, "notes_on_the_results": {"notes": ["Its formula gives only the ratio of its atoms. Judged by their distances, some form Si2P6 groups.", "Through its 4 to 5 P, each Na shares edges with 5 to 10 Na and 0 to 2 Si, and corners with 12 to 16 Na (Na–P–Na 68 to 154°) and 2 to 5 Si. Through its 4 P, Si shares edges with 7 Na and 1 Si, and corners with 15 Na.", "The relaxed crystal is itself among the listed phases, one from the Materials Project, and the Materials Project or the COD lists a sample in its space group.", "No moments survive from a start with parallel spins.", "The band gap is indirect, from a point near k = (0.28, 0, −0.32) to a point near k = (0.3, 0.4, −0.2). The least direct gap lies at a point near k = (0.3, 0.4, −0.2). Here k is in the reciprocal axes of the conventional cell."]}, "run_times": {"relaxation_and_ground_state": ["The learned potential PET-MAD, first guess at the structure, which DFT may not use (36 atoms): 10 s on 4 vCPUs (AMD EPYC).", "r²SCAN single point, 2 runs (36 atoms): 14 s (18 k-points, spin-polarised) and 14 s (60 k-points) on 16 vCPUs (AMD EPYC).", "r²SCAN relaxation (36 atoms, 18 k-points, 4 steps): 12 s on 16 vCPUs (AMD EPYC).", "r²SCAN single point with band energies, 3 runs (36 atoms, 18 k-points): from 18 s (bands at 23 k-points) to 23 s (bands at 44 k-points) on 16 vCPUs (AMD EPYC), summing to 63 s.", "Together these used 28 vCPU-minutes."]}}